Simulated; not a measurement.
{"fragment": "Ni(tmeda)Cl2", "formula": "NiC6H16N2Cl2", "covered_by": "H*, 18 in the cell, or 11.0 a nm²", "abbreviations": {"tmeda": "tetramethylethylenediamine, C6H16N2"}, "face": "NiAl(110)", "about": "Part of a network of reactions for the thermal atomic layer deposition of NiAl on itself. The slab was cut from the crystal at rev-vdW-DF2's lattice (a = 2.881 Å), and is 6.2 Å thick, with its lowest 50% of atoms held and Al and Ni outermost. In rev-vdW-DF2 it had the lowest surface energy of 8 endings of 5 low-index faces that aren't polar, each in its smallest cell, at chemical potentials midway between those of the film's equilibria with its two neighbouring solids. In rev-vdW-DF2's tests of this slab with Cl, CO and an adatom, a finer k-mesh than the energies' moved an energy of adsorption by up to 0.02 eV (1.2%), a wider cell (where the site was the same) by 0.01 eV (1.1%), and more held layers by 0.04 eV (2.9%), where the percentages are of those energies' mean size.", "method": "Plane-wave PAW DFT in our DFT code. rev-vdW-DF2 made the structures and vibrations, from starts that learned potentials proposed, and r²SCAN+rVV10, optB88-vdW and RPBE are single points on those structures. optB88-vdW is close kin to rev-vdW-DF2, so their agreement shows little. RPBE has no dispersion, so it binds large fragments too weakly, to the slab and to each other. A star marks what is adsorbed. Energies are electronic, with no zero-point energy unless they say so. PET-MAD ran with D3 dispersion. The slab is Al56Ni56, with its lowest 56 atoms held, in a cell of 1.64 nm² by 25 Å, with a dipole correction. Its k-mesh is 2×2 shifted for structures and 3×3 for energies, which are extrapolated from a Gaussian smearing of 0.2 eV. Each energy had a search for lower electronic states. rev-vdW-DF2's also tested for a magnet, and the other methods have spin only where it found one. In a bond or a structure the slab's atoms are marked (s) and the layer's (l), and z is from the slab's highest atom under the layer alone. Atoms count as bonded within 1.22 times the sum of their covalent radii plus 0.1 Å, and hollows of different stacking aren't told apart. Wavenumbers are with the slab held still, so by the reduced mass the stretch of a bond to one of its atoms is too low, by up to about half where that atom is much the lighter. The layer is held still too, so the stretch of a heavy atom's bond to one of its light atoms can be several times too low. The layer's copies are spectators, and whatever the equation names is added to them. Every structure has that same count, which stay whole on the slab but are arranged anew, and its energy is taken against the layer alone, as its own search arranged it, which needn't be the lowest way. What is added can squeeze the spectators into the rest of a small cell, which can cost more than on a wide face at this coverage. Only a metal atom that is added, bare or in a complex, may bond to spectators, and not if one of its ligands is their like. Any other bond to one counts as another species, and so as another step. Whether such a layer would form, or last at a process's temperature, isn't tested here.", "the_layer_alone_in_rev-vdW-DF2": {"copies_by_their_bonds": {"H to 1 Al and 2 Ni": 13, "H to 1 Al and 1 Ni": 3, "H to 2 Al and 1 Ni": 2}}, "known_errors": ["Against 9 binding energies of H, O and small molecules on Ru, Rh and Ir, derived from measurements, the mean absolute error was 0.33 eV (29% of the mean size) in rev-vdW-DF2, 0.49 (43%) in r²SCAN+rVV10, 0.33 (29%) in optB88-vdW and 0.29 (25%) in RPBE. In rev-vdW-DF2, all of them were too strong. RPBE's error is mostly that of NH₃ and two alkanes, which it binds too weakly or not at all. In rev-vdW-DF2, 7 differences between them of over 0.2 eV (0.61 on average) were 25% off, and 100% had the right sign. So rev-vdW-DF2 missed our pass mark (0.2 eV and 25%, with differences under 50% off and 85% right in sign). Trends between faces are barely tested. No measured case had a halogen, a precursor or a large ligand, or was on Mo or a compound.", "In all 26 whole reactions that were checked against tabulated enthalpies (of metal halides, carbonyls and RuO₄), all four methods put the way from the gaseous precursor to the film too far uphill, by a mean 1.6 to 1.9 eV a molecule (47% to 57% of the mean size). Their spread doesn't show this error, and how it's shared among the steps is unknown.", "That check is of clean faces. Among spectators only two values were checked, water's binding among O on Ru and CO's barrier to burning among O on Rh (with 0.44 of a layer, against the measured 0.5), and the mean absolute error was 0.18 eV (20% of the mean size) in rev-vdW-DF2, 0.33 (37%) in r²SCAN+rVV10, 0.18 (21%) in optB88-vdW and 0.27 (30%) in RPBE. These are too few for a pass.", "A lower arrangement may exist. A fragment that is no step's reactant has seldom had such a start.", "Of 161 random states and tops on covered faces, a search twice as long from another seed found one lower by over 0.1 eV for 29 (18%), by 1.12 eV at most, and only a higher one for 25. It found one for 1 of the 2 that had none.", "In 14 random cases with no spin in the narrower cells, VASP's r²SCAN+rVV10 gave the saddles' heights over their two ends within 0.008 eV of this program's on average (1.0% of their mean size), and 0.04 eV at worst."], "search": "The learned potential PET-MAD relaxed 56 starts, and then 32 changes to the lowest. The starts brought the free molecule down onto the layer or into a hole in it, or took its poses from the clean face, so a lower form may lie behind a barrier. Another learned potential relaxed the lowest again. DFT relaxed 6 of the proposed structures. The given state is from one that was taken from the path of a step.", "reaction": "Ni(tmeda)Cl2(g) → Ni(tmeda)Cl2*", "its_energy_eV": {"covered": {"rev-vdW-DF2": -1.8, "r²SCAN+rVV10": -1.6, "optB88-vdW": -2.07, "RPBE": -0.13, "range": "1.94 eV, 139% of their mean size (0.47 eV without RPBE)", "signs": "agree"}, "clean": {"rev-vdW-DF2": -1.61, "r²SCAN+rVV10": -1.44, "optB88-vdW": -1.77, "RPBE": -0.08}}, "rise_from_the_clean_face_eV": {"rev-vdW-DF2": -0.19, "r²SCAN+rVV10": -0.16, "optB88-vdW": -0.3, "RPBE": -0.05, "range": "0.25 eV, 143% of their mean size (0.14 eV without RPBE)", "signs": "agree"}, "in_rev-vdW-DF2": {"bonded": "Cl to 1 Al (×2); Ni to a spectator's H", "bonded_on_the_clean_face": "Cl to 1 Al and 1 Ni; Cl to 1 Al", "bonds_to_the_slab_Å": {"Cl26–Al(s)": [2.32], "Cl27–Al(s)": [2.32]}, "own_bonds_Å": {"Ni1–N6": 2.19, "C2–N6": 1.47, "N6–C7": 1.48, "N6–C11": 1.48, "C11–C14": 1.51, "Ni1–N17": 2.12, "C14–N17": 1.48, "N17–C18": 1.48, "N17–C22": 1.47, "Ni1–Cl26": 2.4, "Ni1–Cl27": 2.4}, "bader_charge_e": -0.63, "bader_charges_e": {"Ni1": 0.69, "C2": 0.29, "N6": -0.94, "C7": 0.31, "C11": 0.31, "C14": 0.31, "N17": -0.94, "C18": 0.3, "C22": 0.3, "Cl26": -0.75, "Cl27": -0.75}, "work_function_eV": {"the_layer_alone": 4.53, "with_it": 3.32}, "moment_of_the_cell_μB": 1.2, "to_the_nearest_spectators_Å": ["Ni1–H(l) 1.72", "H23–H(l) 2.43", "H5–H(l) 2.49"], "structure_Å": "Ni1 0.00 0.00 2.77; C2 -2.94 0.60 3.06; H3 -2.68 1.53 2.52; H4 -3.87 0.77 3.63; H5 -3.12 -0.19 2.32; N6 -1.84 0.18 3.94; C7 -2.25 -1.05 4.64; H8 -2.52 -1.82 3.90; H9 -1.41 -1.43 5.25; H10 -3.11 -0.85 5.30; C11 -1.57 1.24 4.94; H12 -2.52 1.70 5.28; H13 -1.12 0.77 5.82; C14 -0.65 2.30 4.37; H15 -0.44 3.08 5.13; H16 -1.12 2.80 3.51; N17 0.61 1.68 3.90; C18 1.41 1.17 5.03; H19 2.37 0.81 4.65; H20 1.59 1.97 5.78; H21 0.91 0.33 5.53; C22 1.40 2.71 3.20; H23 2.30 2.24 2.78; H24 1.69 3.52 3.89; H25 0.81 3.14 2.38; Cl26 -0.44 -2.32 2.32; Cl27 2.30 -0.46 2.25; Al(s) -0.39 -2.39 -0.01; Al(s) 1.96 -0.63 -0.04; H(l) -0.25 0.84 1.29; H(l) 3.37 2.43 0.60; H(l) -4.96 0.75 0.93"}, "notes": ["Each method takes the free molecule at its own lowest spin, with 0 unpaired electrons in rev-vdW-DF2, but 2 in r²SCAN+rVV10 and 2 in RPBE. On the surface they all began from rev-vdW-DF2's spin, so one that favours another may bind it too weakly, by up to several tenths of an eV."], "run_times": ["a search for a fragment's layers with the learned potential PET-MAD (151 atoms): 2,914 s on 16 vCPUs (AMD EPYC).", "anneals by molecular dynamics, and relaxations with a learned potential, and not DFT (130 atoms): 34 s on one shared H100.", "relaxations with a learned potential, and not DFT, 2 runs (130 to 157 atoms): 1 to 2 s each on one shared H100.", "rev-vdW-DF2 relaxation of a slab in our DFT code, 10 runs (130 to 157 atoms): 80 to 1,975 s each on 16 vCPUs (AMD EPYC, Intel Xeon).", "rev-vdW-DF2 single point on a slab in our DFT code, with a search for lower electronic states, 3 runs (130 atoms): 52 to 1,575 s each on 16 vCPUs (Intel Xeon).", "a search for a fragment's poses with the learned potential PET-MAD (139 atoms): 612 s on 16 vCPUs (AMD EPYC).", "a search for a fragment's poses among spectators with the learned potential PET-MAD (157 atoms): 668 s on 16 vCPUs (AMD EPYC).", "r²SCAN+rVV10 single point on a slab in our DFT code, with a search for lower electronic states (130 atoms): 376 s on 16 vCPUs (Intel Xeon).", "optB88-vdW single point on a slab in our DFT code, with a search for lower electronic states (130 atoms): 109 s on 16 vCPUs (Intel Xeon).", "RPBE single point on a slab in our DFT code, with a search for lower electronic states (130 atoms): 45 s on 16 vCPUs (AMD EPYC).", "rev-vdW-DF2 single point on a slab in our DFT code, with a search for lower electronic states (157 atoms): 347 s on 32 vCPUs (AMD EPYC).", "rev-vdW-DF2 force constants of an adsorbate by finite differences in our DFT code, 5 runs (157 atoms): 935 to 3,835 s each on 16 vCPUs (AMD EPYC, Intel Xeon).", "r²SCAN+rVV10 single point on a slab in our DFT code, with a search for lower electronic states (157 atoms): 281 s on 32 vCPUs (AMD EPYC).", "optB88-vdW single point on a slab in our DFT code, with a search for lower electronic states (157 atoms): 281 s on 32 vCPUs (AMD EPYC).", "RPBE single point on a slab in our DFT code, with a search for lower electronic states (157 atoms): 106 s on 32 vCPUs (AMD EPYC)."]}